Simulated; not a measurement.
{"formula": "K2NpI2Cl4", "space_group": "I4/mmm", "property": "Mössbauer parameters", "of": {"nucleus": "237Np"}, "method": {"name": "r²SCAN", "program": "dft", "known_error": "In our tests its isomer shifts missed 6 measured ones by 6 mm/s on average, of a range of 92."}, "notes": ["The parameters are for atoms at rest. They are calculated with harder PAW data than usual. Velocities are for the γ ray of 59.54 keV. They are calculated without the U, on the structure and in the magnetic order that r²SCAN+U gave. The coupling is eQVzz, for the ground level's tabulated quadrupole moment Q of +3886 mb (Stone, IAEA, INDC(NDS)-0833, 2021).", "The isomer shift is against NpAl₂, from the density at the nucleus by a straight line that is fitted to the measured shifts of 6 sites. So few sites, of which only one is in a metal, make the known error itself unsure. The one of Np(VI) was missed by 16 mm/s when it was left out of the fit. We haven't compared this nucleus's calculated couplings with measured ones.", "Spin–orbit coupling is left out, which can move the gradients at and beside Np and I. In our tests it moved some heavy elements' by next to nothing, and Bi's in Bi₂Se₃ by over half.", "The gradients are those of the magnetic state, whose order, uneven filling of the orbitals or slight distortion can give a site a gradient or an asymmetry that the structure's symmetry forbids.", "The remaining notes are on the crystal's structure and ground state.", "The ground state's moments on neptunium are the spins alone, without the orbital moments that spin–orbit coupling brings. The real moments on neptunium, and their order, may be quite different, or they may vanish.", "With spin–orbit coupling a gap in r²SCAN+U is usually too narrow, so it needn't be nearer the real one than the gap without.", "r²SCAN+U can choose the wrong magnetic order, or give one to a crystal that really has none."], "caution": "The crystal's structure or ground state is in some doubt; see the notes after the results.", "structure": {"cell": {"a": 7.469, "c": 11.658}, "sites": [["K", "4d", 0, 0.5, 0.25], ["Np", "2a", 0, 0, 0], ["I", "4e", 0, 0, 0.2605], ["Cl", "8h", 0.2446, 0.2446, 0]], "relaxed_in": "r²SCAN+U (U = 1 eV on Np)", "starting_structure": "a calculated one from the Alexandria database"}, "values": {"sites": {"Np": {"isomer_shift_mm_per_s": -4, "quadrupole_coupling_mm_per_s": null}}}, "ground_state": {"method": "r²SCAN+U", "program": "dft", "energy_above_hull_meV_per_atom": 83, "magnetic_order": "antiferromagnetic"}, "notes_on_the_results": {"notes": ["At Np the calculation gives a quadrupole coupling eQVzz of +60.32 mm/s, from Vzz = +30.8 along c and η = 0, with Vzz in 10²¹ V/m².", "No quadrupole coupling is given as a value, since the f shell may be partly filled, and this calculation can't be relied on for which of its orbitals are filled.", "No hyperfine field is given, since at Np it usually comes mostly from the 5f electrons' orbital moment, which needs spin–orbit coupling.", "The remaining notes are on the crystal's structure and ground state.", "The spins lie 7.5 Å or more apart and hardly couple, so they would be paramagnetic at all but the lowest temperatures.", "The electrons with a U may settle in several states, and this is the lowest that a search found in this cell."]}, "run_times": {"this_property": ["r²SCAN single point (18 atoms, 18 k-points, spin-polarised): 90 s on 4 vCPUs (Intel Xeon).", "r²SCAN single point (18 atoms, 64 k-points, spin-polarised): 66 s on 16 vCPUs (Intel Xeon).", "r²SCAN single point with electric field gradients (18 atoms, 64 k-points, spin-polarised, 800 eV cutoff): 93 s on 16 vCPUs (Intel Xeon).", "Together these used 48 vCPU-minutes."]}}